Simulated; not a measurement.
{"formula": "VPd4Pt4", "space_group": "I4/mmm", "property": "relaxed structure and formation energy", "method": {"name": "r²SCAN", "program": "dft", "known_error": "On alloys and other crystals with few anions or none in our tests, it missed measured formation enthalpies by 0.05 eV per atom and volumes by 1.5% on average. Its competing phases and elements may have used any of our builds. Put on one zero, their energies agreed within 0.13 meV per atom in nine of ten, but about one magnetic run in fifty ended in another state."}, "notes": ["A learned potential took the relaxation's first steps, and DFT finished it. No distortion of lower symmetry was looked for, except any that an order of spins or orbitals brings, so the crystal may be unstable against one.", "The values with spin–orbit coupling rest on a further run, with no atom moved. All the others leave it out.", "The hull is built from a list of measured and predicted phases of these elements, in the same method. Most of those were relaxed by a learned potential and then loosely by DFT, which in a few left the potential's cell as it was.", "In our tests the cohesive energies of 22 transition metals missed by 0.4 eV per atom on average, and a compound carries its elements' errors in proportion.", "The states at the Fermi level are averaged over about 0.1 eV.", "The formation energy is relative to bcc V, fcc Pd (ferromagnetic in r²SCAN, unlike the real metal; the moments lower that metal by about 10 meV per Pd atom) and fcc Pt.", "Our list of phases has no other structure of this formula, so none was compared."], "values": {"formation_energy_eV_per_atom": -0.251, "energy_above_hull_meV_per_atom": 10, "cohesive_energy_eV_per_atom": 5.12, "band_gap_eV": 0.0, "states_at_fermi_level_per_eV_per_atom": 1.17, "unenhanced_sommerfeld_coefficient_mJ_per_K2_per_mol_of_atoms": 2.75, "density_g_per_cm3": 15.67, "volume_Å3_per_atom": 14.8, "magnetic_order": "none", "formation_energy_with_spin_orbit_eV_per_atom": -0.245, "band_gap_with_spin_orbit_eV": 0.0, "states_at_fermi_level_with_spin_orbit_per_eV_per_atom": 1.19, "dimensions_of_bonding": 3, "is_polar": false, "nearest_neighbours_Å": {"Pt–Pt": 2.67, "V–Pt": 2.71, "V–Pd": 2.72}, "neighbours": {"V": "8 Pt at 2.71 Å and 4 Pd at 2.72 Å [cuboctahedron]", "Pd": "1 V at 2.72 Å, 6 Pt (4 at 2.73 and 2 at 2.81 Å) and 5 Pd (4 at 2.79 and 1 at 2.84 Å) [cuboctahedron]", "Pt": "4 Pt (2 at 2.67 and 2 at 2.84 Å), 2 V at 2.71 Å and 6 Pd (4 at 2.73 and 2 at 2.81 Å) [cuboctahedron]"}, "shortest_distances_of_other_pairs_Å": {"V–V": 3.88}, "lowest_mixture_of_other_formulas": [{"formula": "VPd4Pt3", "space_group": "Immm", "share_of_atoms": 0.556, "formation_energy_eV_per_atom": -0.276, "structure_is_from": "Alexandria"}, {"formula": "VPd5Pt6", "space_group": "Cmmm", "share_of_atoms": 0.389, "formation_energy_eV_per_atom": -0.221, "structure_is_by_analogy": true}, {"formula": "V2PdPt9", "space_group": "P4/mmm", "share_of_atoms": 0.056, "formation_energy_eV_per_atom": -0.394, "structure_is_from": "Alexandria"}], "energy_above_that_mixture_meV_per_atom": 10}, "structure": {"cell": {"a": 8.282, "c": 3.884}, "sites": [["V", "2a", 0, 0, 0], ["Pd", "8i", 0.3288, 0, 0], ["Pt", "8h", 0.3387, 0.3387, 0]], "relaxed_in": "r²SCAN", "before_relaxation": {"source": "a calculated one, made by putting other elements into a structure from the Materials Project or the Crystallography Open Database and relaxing it with the learned potential PET-OMat", "space_group": "I4/mmm", "cell": {"a": 8.35, "c": 3.905}, "sites": [["V", "2a", 0, 0, 0], ["Pd", "8i", 0.3288, 0, 0], ["Pt", "8h", 0.339, 0.339, 0]]}}, "notes_on_the_results": {"notes": ["No lower state came from starting with parallel or opposed spins. The first, coarse run had moments, which died in the relaxation."]}, "run_times": {"relaxation_and_ground_state": ["The learned potential PET-OMat, first guess at the structure, which DFT may not use (9 atoms): 8 s on 4 vCPUs (AMD EPYC).", "r²SCAN single point, 12 runs (9 atoms): from 8 s (360 k-points, light settings) to 27 s (320 k-points, spin-polarised, light settings) on 4 vCPUs (AMD EPYC), summing to 4.0 min.", "r²SCAN single point, 6 runs (spin-polarised, light settings): from 11 s (18 atoms, 160 k-points) to 28 s (9 atoms, 320 k-points) on 16 vCPUs (AMD EPYC), summing to 1.8 min.", "r²SCAN relaxation, 2 runs (9 atoms, 320 k-points, spin-polarised, 6 steps): 23 s each on 16 vCPUs (AMD EPYC).", "r²SCAN single point with band energies (9 atoms, 320 k-points, bands at 159 k-points): 24 s on 4 vCPUs (AMD EPYC).", "r²SCAN single point with density of states (9 atoms, 192 k-points, 1,536-point k-mesh for the density of states): 19 s on 4 vCPUs (AMD EPYC).", "r²SCAN+SOC single point with density of states (9 atoms, 192 k-points, 1,536-point k-mesh for the density of states): 25 s on 16 vCPUs (AMD EPYC).", "Together these used 68 vCPU-minutes."]}}